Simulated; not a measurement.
{"formula": "W2C", "space_group": "Pbcn", "property": "dilute substitutional solute", "of": {"solute": "Co"}, "method": {"name": "r²SCAN supercell, relaxed in a fixed cell and corrected for its strain", "program": "dft", "known_error": "In pure non-magnetic metals, plain r²SCAN missed 22 measured heats of solution by 0.13 eV on average and up to 0.5, 32 changes of volume by 0.6 Å³ and up to 3.8, with transition metals' the worst, and 18 bindings with a vacancy by 0.07 eV and up to 0.2, and all three heats at saturation were 0.3 to 0.7 eV too high; no compound was checked."}, "notes": ["One atom of Co took the place of one of W or C in a supercell of 48 atoms that repeats every 9.3 Å, and the atoms were relaxed in the fixed cell. Each of two unlike sites was calculated.", "No site between the atoms was calculated. Each relaxation kept its starting symmetry, so a lower form with less would have been missed. Zero-point motion and the entropy of vibrations are left out.", "The values leave out spin–orbit coupling."], "caution": "Some of these results are doubtful; see the notes after them.", "structure": {"cell": {"a": 4.716, "b": 6.079, "c": 5.207}, "sites": [["W", "8d", 0.244, 0.1232, 0.0811], ["C", "4c", 0, 0.3788, 0.25]], "relaxed_in": "r²SCAN", "starting_structure": "a calculated one from the Materials Project"}, "values": {"replaces": "W", "heat_of_solution_from_its_element_eV": 1.0, "chemical_potential_of_the_replaced_atom_for_that_heat_from_its_element_eV": 0.0, "heat_of_solution_at_saturation_eV": 1.0, "change_of_volume_Å3_per_solute_atom": -3.1, "solute_moment_μB": 1.4}, "ground_state": {"method": "r²SCAN", "program": "dft", "energy_above_hull_meV_per_atom": 110, "magnetic_order": "none"}, "notes_on_the_results": {"notes": ["Its heat of solution on W is 1.00 eV, counted from ferromagnetic fcc Co (space group Fm-3m, lower in r²SCAN than its usual form). That is for the growth of the host that favours the solute most, with a chemical potential, counted from the element at 0 K, of 0.00 eV for W, in equilibrium with solid WC from the Materials Project. It would be 3.62 eV on C, in the growth that favours each. None of the compounds of Co that were calculated would form first in that growth, so the heat at saturation is the same. The higher that is, the less dissolves. The host lies 110 meV per atom above its competing phases, which set the chemical potentials. Its own atoms' are on average that much higher, and one element's may be several times that, which would shift the heats. r²SCAN puts the magnetic metal Co too low in energy beside many of its compounds, so a heat that is counted from it may be some tenths of an eV too high, above all where the solute loses its moment.", "Relaxing moves the nearest atoms: 3 C by 0.07 Å inwards on average. By the cell's stress and the host's bulk modulus, each atom of Co would shrink the crystal by 3.1 Å³, or 25% of a mean atom's volume. For the fixed cell's strain, 0.01 eV has been taken off its energy there. The Co has a moment of 1.42 μB. A real solute's may fluctuate or be screened, which this calculation can't show, and its size and heat depend on it. The cell has a net moment of 1.59 μB, along the solute's."]}, "run_times": {"this_property": ["Choice of a supercell: 2 s on 16 vCPUs (AMD EPYC).", "r²SCAN single point, 7 runs: from 10 s (12 atoms, 1,024 k-points) to 9.2 min (48 atoms, 256 k-points, spin-polarised) on 16 vCPUs (AMD EPYC), summing to 15 min.", "r²SCAN relaxation in a fixed cell, 7 runs (48 atoms, 3×3×3 k-mesh): from 31 s (4 steps) to 4.7 min (spin-polarised, 13 steps) on 16 vCPUs (AMD EPYC), summing to 14 min.", "Together these used 7.9 vCPU-hours.", "Its runs, timed or not, include those on the perfect crystal, but not any shared ones behind its elements' energies and its competing phases."]}}